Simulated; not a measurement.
{"formula": "Sc2O", "space_group": "I4_1/amd", "property": "vacancy", "of": {"defect": "O vacancy", "charge": 0}, "method": {"name": "r²SCAN supercell, relaxed in a fixed cell", "program": "dft", "known_error": "In 25 pure metals the vacancy's energy was 0.3 eV from the measured one on average and up to 1.1 eV off, and O's in twelve oxides 0.8 eV and up to 1.9; no alloy or metallic compound was checked, and of magnetic compounds only two oxides, whose O vacancies were 0.3 and 0.9 eV too high."}, "notes": ["It is in a supercell of 54 atoms that repeats every 9.8 Å.", "In the compound the chemical potential of O is at most its element's, and wherever it is lower, the vacancy costs less by as much."], "values": {"formation_energy_with_its_atom_put_in_its_element_eV": 6.83, "the_same_with_no_atom_moved_eV": 6.9, "element_as": "O₂ molecules", "change_of_net_moment_muB": 0.0}, "structure": {"origin_choice": 2, "cell": {"a": 4.369, "c": 9.75}, "sites": [["Sc", "8e", 0, 0.25, 0.1073], ["O", "4a", 0, 0.75, 0.125]], "relaxed_in": "r²SCAN", "starting_structure": "a calculated one, made by putting other elements into a structure from the Materials Project or the Crystallography Open Database and relaxing it with the learned potential PET-OMat"}, "ground_state": {"method": "r²SCAN", "program": "dft", "energy_above_hull_meV_per_atom": 0, "magnetic_order": "none"}, "notes_on_the_results": {"notes": ["Relaxing moves the nearest atoms: 6 Sc by 0.04 Å outwards on average.", "A learned potential (PET-OMat) gave DFT its first guess, and found no other low minimum by pushing the atoms around this vacancy."]}, "run_times": {"this_property": ["The learned potential PET-OMat, relaxations of a supercell with a vacancy (53 atoms, 1 defect position): 26 s on 16 vCPUs (Intel Xeon).", "r²SCAN relaxation in a fixed cell, 2 runs (3×3×3 k-mesh, 4 steps): 30 s (54 atoms) and 32 s (53 atoms) on 16 vCPUs (Intel Xeon).", "r²SCAN single point, 4 runs (53 atoms): from 35 s (3×3×3 k-mesh) to 2.7 min (3×3×3 k-mesh, spin-polarised) on 16 vCPUs (Intel Xeon), summing to 7.2 min.", "r²SCAN single point, 2 runs (6 atoms): 7 s (243 k-points) and 17 s (1,728 k-points) on 4 vCPUs (Intel Xeon).", "Together these used 2.4 vCPU-hours.", "Its runs, timed or not, include those on the perfect crystal, but not any shared ones behind its element's energy."]}}